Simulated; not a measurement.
{"formula": "Y2Pd6Ge", "space_group": "P-3m1", "property": "relaxed structure and formation energy", "method": {"name": "r²SCAN", "program": "dft", "known_error": "On alloys and other crystals with few anions or none in our tests, it missed measured formation enthalpies by 0.05 eV per atom and volumes by 1.5% on average. Its competing phases and elements may have used any of our builds. Put on one zero, their energies agreed within 0.13 meV per atom in nine of ten, but about one magnetic run in fifty ended in another state."}, "notes": ["A learned potential took the relaxation's first steps, and DFT finished it. No distortion of lower symmetry was looked for, except any that an order of spins or orbitals brings, so the crystal may be unstable against one.", "The hull is built from a list of measured and predicted phases of these elements, in the same method. Most of those were relaxed by a learned potential and then loosely by DFT, which in a few left the potential's cell as it was.", "In our tests the cohesive energies of 22 transition metals missed by 0.4 eV per atom on average, and a compound carries its elements' errors in proportion.", "The states at the Fermi level are averaged over about 0.1 eV.", "The formation energy is relative to hcp Y (ferromagnetic in r²SCAN, unlike the real metal; the moments lower that metal by about 40 meV per Y atom), fcc Pd (ferromagnetic in r²SCAN, unlike the real metal; the moments lower that metal by about 10 meV per Pd atom) and diamond Ge.", "Our list of phases has no other structure of this formula, so none was compared."], "values": {"formation_energy_eV_per_atom": -0.827, "energy_above_hull_meV_per_atom": 35, "cohesive_energy_eV_per_atom": 4.91, "band_gap_eV": 0.0, "states_at_fermi_level_per_eV_per_atom": 0.4, "unenhanced_sommerfeld_coefficient_mJ_per_K2_per_mol_of_atoms": 0.95, "density_g_per_cm3": 9.23, "volume_Å3_per_atom": 17.77, "magnetic_order": "none", "dimensions_of_bonding": 3, "is_polar": false, "nearest_neighbours_Å": {"Pd–Ge": 2.45, "Y–Pd": 2.94}, "neighbours": {"Y": "12 Pd (6 at 2.94, 3 at 3.19 and 3 at 3.35 Å)", "Pd": "1 Ge at 2.45 Å, 6 Pd (2 at 2.73, 2 at 2.79 and 2 at 2.95 Å) and 4 Y (2 at 2.94, 1 at 3.19 and 1 at 3.35 Å)", "Ge": "6 Pd at 2.45 Å"}, "shortest_distances_of_other_pairs_Å": {"Y–Ge": 3.43, "Y–Y": 3.85}, "lowest_mixture_of_other_formulas": [{"formula": "YPd3", "space_group": "Pm-3m", "share_of_atoms": 0.518, "formation_energy_eV_per_atom": -0.883, "structure_is_from": "the Materials Project"}, {"formula": "Y2Pd9Ge3", "space_group": "C2/c", "share_of_atoms": 0.259, "formation_energy_eV_per_atom": -0.754, "structure_is_from": "Alexandria"}, {"formula": "YPd2Ge", "space_group": "Pnma", "share_of_atoms": 0.222, "formation_energy_eV_per_atom": -0.938, "structure_is_from": "the Materials Project"}], "energy_above_that_mixture_meV_per_atom": 35}, "structure": {"cell": {"a": 5.678, "c": 5.728}, "sites": [["Y", "2d", "1/3", "2/3", 0.1762], ["Pd", "6i", 0.1731, 0.8269, 0.6925], ["Ge", "1a", 0, 0, 0]], "relaxed_in": "r²SCAN", "before_relaxation": {"source": "a calculated one from the Alexandria database", "space_group": "P-3m1", "cell": {"a": 5.722, "c": 5.779}, "sites": [["Y", "2d", "1/3", "2/3", 0.1762], ["Pd", "6i", 0.1732, 0.8268, 0.6925], ["Ge", "1a", 0, 0, 0]]}}, "notes_on_the_results": {"notes": ["No lower state came from starting with parallel spins."]}, "run_times": {"relaxation_and_ground_state": ["The learned potential PET-MAD, first guess at the structure, which DFT may not use (9 atoms): 10 s on 4 vCPUs (AMD EPYC).", "r²SCAN single point, 5 runs (9 atoms): from 7 s (180 k-points, light settings) to 21 s (675 k-points) on 4 vCPUs (AMD EPYC), summing to 64 s.", "r²SCAN relaxation (9 atoms, 336 k-points, 7 steps): 10 s on 16 vCPUs (AMD EPYC).", "r²SCAN single point with band energies (9 atoms, 336 k-points, bands at 162 k-points): 11 s on 16 vCPUs (AMD EPYC).", "Together these used 11 vCPU-minutes."]}}